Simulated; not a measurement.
{"formula": "Nb3VRu2", "space_group": "Cmmm", "property": "electric field gradients and quadrupole couplings", "method": {"name": "r²SCAN", "program": "dft", "known_error": "In our tests on 74 crystals, 83 quadrupole couplings of various elements lay typically 10% from the measured ones, and within 25% four times in five, though small ones can be far off."}, "notes": ["The gradients are for atoms at rest. Vzz is the tensor's principal value of largest size. A coupling is the size of eQVzz/h, for the isotope's tabulated quadrupole moment Q (Stone, IAEA, INDC(NDS)-0833, 2021). A site's number counts its element's sites in the structure's order."], "caution": "Some of these results are doubtful; see the notes after them.", "structure": {"cell": {"a": 4.463, "b": 13.418, "c": 3.136}, "sites": [["Nb", "2a", 0, 0, 0], ["Nb", "4i", 0, 0.3373, 0], ["V", "2c", 0.5, 0, 0.5], ["Ru", "4j", 0, 0.1684, 0.5]], "relaxed_in": "r²SCAN", "starting_structure": "a calculated one from the Alexandria database"}, "values": {"sites": {"Nb1": {"Vzz_1e21_V_per_m2": 1.04, "asymmetry": 0.48, "Vzz_axis": "along c", "isotope": "93Nb", "quadrupole_coupling_size_MHz": 8.05, "highest_NQR_line_MHz": 1.32}, "Nb2": {"Vzz_1e21_V_per_m2": 0.41, "asymmetry": 0.61, "Vzz_axis": "along a", "isotope": "93Nb", "quadrupole_coupling_size_MHz": 3.17, "highest_NQR_line_MHz": 0.512}, "V": {"Vzz_1e21_V_per_m2": -3.67, "asymmetry": 0.08, "isotope": "51V", "quadrupole_coupling_size_MHz": 4.62, "highest_NQR_line_MHz": 0.989}, "Ru": {"Vzz_1e21_V_per_m2": 3.42, "asymmetry": 0.01, "isotope": "101Ru", "quadrupole_coupling_size_MHz": 38.0, "highest_NQR_line_MHz": 11.4}}}, "ground_state": {"method": "r²SCAN", "program": "dft", "energy_above_hull_meV_per_atom": 16, "magnetic_order": "none"}, "notes_on_the_results": {"notes": ["At Nb1, a coarser mesh of k-points changes the gradient by 9%.", "At Nb2, a coarser mesh of k-points changes the gradient by 14%.", "By Löwdin's projections, Nb1's d orbitals hold 4.28 electrons, and dxy + dx²−y² − (dxz + dyz)/2 − dz² is −0.02, with z along the axis of Vzz; Nb2's d orbitals hold 4.21 electrons, and dxy + dx²−y² − (dxz + dyz)/2 − dz² is +0.13, with z along the axis of Vzz. These counts move charge from anions to cations, so they compare only between sites with like neighbours, and to about 0.03 electron. A positive imbalance makes Vzz more positive, but uneven p orbitals, which aren't counted, often outweigh it.", "At V and Ru, a coarser mesh of k-points may change the gradient by up to a quarter, or by 0.04 × 10²¹ V/m² where it is small."]}, "run_times": {"this_property": ["r²SCAN single point with electric field gradients (6 atoms, 3,888 k-points): 16 s on 16 vCPUs (AMD EPYC).", "r²SCAN single point with electric field gradients (6 atoms, 1,920 k-points): 32 s on 4 vCPUs (AMD EPYC).", "r²SCAN single point (6 atoms, 936 k-points): 22 s on 4 vCPUs (AMD EPYC).", "Together these used 7.9 vCPU-minutes."]}}